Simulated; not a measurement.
{"formula": "InGaF4", "space_group": "C2/m", "property": "effective masses", "method": {"name": "r²SCAN without spin–orbit coupling or phonons, as the bare bands' conductivity masses, averaged over each edge's carriers at 300 K", "program": "The DFT code and BoltzTraP2 26.3.1", "known_error": "In our tests against HSE06 with spin–orbit coupling, r²SCAN's mean masses were 8% off for the electrons of 12 semiconductors and 13% off for the holes of nine, which were mostly too light."}, "notes": ["A carrier's mass is the harmonic mean over directions.", "The distance to the next band is the least at one k-point, among the states within 0.1 eV of the edge.", "Spin–orbit coupling on its heavy atoms can change the masses markedly.", "Values are capped at 50 mₑ. A heavier mass is only rough, and the interpolation's noise can make it far too light.", "Coordinates of k are in the reciprocal axes of the conventional cell.", "The remaining notes are on the crystal's structure and ground state.", "The gap of a halide in r²SCAN is typically 25 to 35% too narrow, by our tests."], "caution": "Some of these results are doubtful; see the notes after them.", "structure": {"cell": {"a": 7.504, "b": 7.32, "c": 7.323, "beta": 120.02}, "sites": [["In", "4i", 0.2559, 0, 0.4855], ["Ga", "4e", 0.25, 0.25, 0], ["F", "4g", 0, 0.1964, 0], ["F", "4i", 0.2615, 0, 0.9225], ["F", "8j", 0.1016, 0.3097, 0.7172]], "relaxed_in": "r²SCAN", "starting_structure": "a calculated one from the Open Quantum Materials Database"}, "values": {"electron_mass_mₑ": 0.56, "electron_masses_by_direction_mₑ": {"along b": 0.26, "at 7° from a": 0.96, "at 7° from the normal to the ab plane": 2.1}, "electron_density_of_states_mass_mₑ": 0.79, "effective_density_of_conduction_states_at_300_K_per_cm3": 1.8e+19, "conduction_bottom_at": "zone-boundary point k = (0, 1, 0)", "distance_to_the_next_conduction_band_eV": 0.78, "hole_mass_mₑ": 2.6, "hole_masses_by_direction_mₑ": {"along b": 1.6, "along a": 1.9, "normal to the ab plane": "over 50"}, "hole_density_of_states_mass_mₑ": 4.9, "effective_density_of_valence_states_at_300_K_per_cm3": 2.7e+20, "valence_top_at": "near k = (0.06, 0, 0.26)", "distance_to_the_next_valence_band_eV": 1.41}, "ground_state": {"method": "r²SCAN", "program": "dft", "energy_above_hull_meV_per_atom": 11, "magnetic_order": "none"}, "notes_on_the_results": {"notes": ["Holes, whose edge lies at a point near k = (0.06, 0, 0.26): 1.63 mₑ along b, 1.86 along a and 97 normal to the ab plane, with a harmonic mean of 2.58. Their density-of-states mass, with all bands and valleys, is 4.91 mₑ. At the edge's own wavevector, the next band lies 2.01 eV lower. Among the states within 0.1 eV of the edge, that vertical distance falls to about 1.41 eV.", "HSE06 puts the valence top at zone-boundary point k = (0, 0, 0.5), so the holes' masses may differ from these.", "The remaining notes are on the crystal's structure and ground state.", "The crystal lies 11 meV per atom above another structure of this formula, one from OQMD in space group C2/c."]}, "run_times": {"this_property": ["r²SCAN single point with band energies, 2 runs (12 atoms, 60 k-points): 8 s (bands at 1 k-point) and 18 s (bands at 89 k-points) on 4 vCPUs (AMD EPYC).", "r²SCAN single point with band energies, 4 runs (12 atoms, 60 k-points): from 9 s (bands at 320 k-points) to 13 s (bands at 287 k-points) on 16 vCPUs (AMD EPYC), summing to 45 s.", "BoltzTraP2, band interpolation and Boltzmann transport (12 atoms, 3 bands, 594 irreducible k-points): 6 s on 4 vCPUs (AMD EPYC).", "Together these used 14 vCPU-minutes."]}}